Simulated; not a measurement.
{"formula": "Zr6CuBi2", "space_group": "P-62m", "property": "phonon-limited electrical resistivity", "method": {"name": "Harmonic phonons and their coupling to the electrons by linear response in PBEsol, with spin–orbit coupling, and then the Boltzmann equation, whose result our own script scales to the converged plasma energy", "program": "dft", "known_error": "In our tests on 16 heavy metals it gave 0.6 to 1.3 times the measured resistivities, and typically 0.85 times."}, "notes": ["The mesh of phonons stands for a supercell 11 Å wide. The electrons' smearing of 0.4 eV, with which the phonons were calculated, can hide a weak charge-density wave. For the sums over the Fermi surface, the phonons and their coupling were interpolated onto a much denser mesh.", "The resistivity that is given without an axis is the inverse of the conductivity's mean over directions, the mean free path is a mean too, and the plasma energy a root mean square.", "In our tests on 19 superconductors, which were without spin–orbit coupling, λ in PBEsol missed the value inferred from experiment by a factor of 1.4 on average.", "It's in PBEsol since the DFT code's linear response in r²SCAN doesn't take spin–orbit coupling."], "caution": "Some of these results are doubtful; see the notes after them.", "structure": {"cell": {"a": 7.82, "c": 3.814}, "sites": [["Zr", "3f", 0.3965, 0, 0], ["Zr", "3g", 0.7632, 0, 0.5], ["Cu", "1a", 0, 0, 0], ["Bi", "2d", "1/3", "2/3", 0.5]], "relaxed_in": "r²SCAN", "starting_structure": "a calculated one from the Materials Project"}, "values": {"resistivity_300K_microohm_cm": 68, "resistivity_by_axis_300K_microohm_cm": {"a": 140, "c": 34}, "resistivity_rise_300K_percent_per_K": 0.36, "resistivity_77K_microohm_cm": 12, "resistivity_of_8nm_wire_along_best_of_three_axes_300K_microohm_cm": 39, "current_weighted_mean_free_path_300K_nm": 3.1, "drude_lifetime_300K_fs": 9.8, "electronic_thermal_conductivity_by_wiedemann_franz_300K_W_per_m_K": 11, "plasma_energy_eV": 2.7, "plasma_energy_by_axis_eV": {"a": 1.8, "c": 4.0}, "root_mean_square_fermi_speed_1e6_m_per_s": 0.26, "states_of_both_spins_at_fermi_level_per_eV_per_atom": 0.88, "electron_phonon_coupling_lambda": 0.37, "transport_electron_phonon_coupling": 0.42, "phonon_energy_below_which_half_of_the_transport_coupling_lies_meV": 15, "phonon_energy_below_which_half_of_the_resistivity_at_77K_lies_meV": 12}, "ground_state": {"method": "r²SCAN", "program": "dft", "energy_above_hull_meV_per_atom": 0, "magnetic_order": "none"}, "notes_on_the_results": {"notes": ["The values aren't for the structure given, but for the one to which it relaxes again in PBEsol without spin–orbit coupling, where its volume is 3.1% smaller.", "The density of states is averaged over much less than 0.1 eV, and a mean over that range differs from it.", "In μΩ cm, the resistivity is 1207 times the transport coupling, λ_tr, over the square of the plasma energy in eV, times 0.97 for how fully 300 K excites the phonons, and times 1.01 for the rest: the current favours the states that scatter least, and the bands change within kT of the Fermi level. The rise with temperature and the value at 77 K are by Ziman's formula, which at 77 K lay 10 to 80% above the full Boltzmann equation in our tests.", "The wire is a square one along c, the best of three directions at right angles, whose walls scatter every electron diffusely. Wires in other directions may differ: in our two tests on cubic metals, they gave up to 7% more in NiAl, and about twice as much in ReO₃.", "The mean free path isn't scaled to the converged plasma energy, and its convergence with the mesh for the Fermi surface wasn't checked. With an eighth of the points on the mesh for the Fermi surface, the resistivity comes out 5% lower, and changes by up to 8% along single directions, and the wire's differs by 1%. That is usually mostly the coarser mesh's own error, and no error bar. The full mesh's density of states is within 3% of the converged one. The phonons' own mesh wasn't refined. At q = (0, 0, 0.5) and q = (0.5, 0, 0.5) in the reciprocal axes of the cell that is given, where a distortion would double the primitive cell, the phonons are merely interpolated, so an instability there could be missed."]}, "run_times": {"this_property": ["PBEsol single point, 2 runs (9 atoms): 7 s (54 k-points) and 21 s (637 k-points) on 4 vCPUs (AMD EPYC).", "PBEsol relaxation (9 atoms, 250 k-points, 6 steps): 29 s on 4 vCPUs (AMD EPYC).", "PBEsol+SOC DFPT electron–phonon coupling with its ground state, Boltzmann resistivity and Eliashberg equations (9 atoms, 324 k-points, 12-point q-mesh, 6,144-point fine k- and q-mesh): 6.1 h on 60 vCPUs (AMD EPYC).", "Together these used 364 vCPU-hours."]}}